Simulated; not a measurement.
{"formula": "Cd(BrO3)2·2H2O", "space_group": "P2_12_12_1", "property": "band gap", "method": {"name": "HSE06, without phonons or spin–orbit coupling, but for the values that name the coupling", "program": "dft", "known_error": "In our tests on crystals other than halides to which it gave 4 to 6 eV, HSE06 missed 14 measured band gaps by 0.4 eV on average, nearly always too narrow, and 28 edges of absorption by as much, either way."}, "notes": ["HSE06's band edges were sought on its k-mesh, at points where the ground state's bands lie at or near their edges, and where its own levels pointed to a narrower gap. So a place that symmetry doesn't fix is usually taken from those bands, and is only rough.", "Coordinates of k are in the reciprocal axes of the conventional cell."], "caution": "The crystal's structure or ground state is in some doubt; see the notes after the results.", "structure": {"cell": {"a": 6.038, "b": 9.138, "c": 12.322}, "sites": [["Cd", "4a", 0.0626, 0.0785, 0.283], ["H", "4a", 0.1451, 0.4735, 0.6155], ["H", "4a", 0.1391, 0.9154, 0.0999], ["H", "4a", 0.2407, 0.9346, 0.5803], ["H", "4a", 0.3025, 0.5911, 0.5746], ["Br", "4a", 0.1737, 0.6499, 0.8848], ["Br", "4a", 0.2043, 0.2114, 0.8863], ["O", "4a", 0.0756, 0.7883, 0.3034], ["O", "4a", 0.1099, 0.7566, 0.7798], ["O", "4a", 0.0882, 0.2701, 0.4236], ["O", "4a", 0.19, 0.7646, 0.51], ["O", "4a", 0.1539, 0.0312, 0.8859], ["O", "4a", 0.2454, 0.5086, 0.3313], ["O", "4a", 0.2981, 0.4864, 0.5913], ["O", "4a", 0.2414, -0.0144, 0.1327]], "relaxed_in": "r²SCAN+rVV10", "starting_structure": "a calculated one from the Materials Project"}, "values": {"band_gap_eV": 5.9, "gap_type": "indirect, but nearly direct", "valence_top_at": "Γ", "conduction_bottom_at": "near k = (0, 0.44, 0)", "least_direct_gap_eV": 5.92, "least_direct_gap_at": "zone-boundary point k = (0, 0.5, 0.5)", "band_gap_with_spin_orbit_eV": 5.87}, "ground_state": {"method": "r²SCAN+rVV10", "program": "dft", "energy_above_hull_meV_per_atom": 99, "band_gap_eV": 4.76, "magnetic_order": "none"}, "notes_on_the_results": {"notes": ["The gap with spin–orbit coupling is HSE06's, less the 0.03 eV that the coupling takes from the gap in r²SCAN on this structure.", "The remaining notes are on the crystal's structure and ground state.", "The crystal's relaxation moved far from the starting structure."]}, "run_times": {"this_property": ["HSE06 single point with band energies (60 atoms, 12 k-points, bands at 7 k-points): 64 s on 32 vCPUs (AMD EPYC).", "r²SCAN single point (60 atoms, 16 k-points): 39 s on 4 vCPUs (AMD EPYC).", "r²SCAN single point (60 atoms, 60 k-points): 26 s on 16 vCPUs (AMD EPYC).", "r²SCAN single point with band energies, 3 runs (60 atoms, 16 k-points): from 22 s (bands at 7 k-points) to 72 s (bands at 55 k-points) on 16 vCPUs (AMD EPYC), summing to 2.1 min.", "r²SCAN+SOC single point with band energies (60 atoms, 16 k-points, with a search for the band edges over many further k-points): 5.3 min on 16 vCPUs (AMD EPYC).", "Together these used 2.7 vCPU-hours.", "Of these, the runs added for a study of the band edges with spin–orbit coupling (methods run: r²SCAN, r²SCAN+SOC) used 2.1 vCPU-hours.", "A calculation may also rest on runs that weren't added for it."]}}